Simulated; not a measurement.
{"formula": "Li2CaIn", "space_group": "Fm-3m", "property": "plasma frequency and Fermi velocity", "method": {"name": "r²SCAN", "program": "The DFT code and BoltzTraP2 26.3.1", "known_error": "In our tests on 28 metals, its plasma frequencies missed the measured ones by 13% in the median and were mostly too high, most of all in the magnets Fe and FeSn, at 1.7 and 2.6 times the measured."}, "notes": ["BoltzTraP2 interpolated the bands from 84 irreducible k-points. The sums over the Fermi surface are at 300 K, without spin–orbit coupling. The plasma frequency is Drude's, unscreened. All electrons are taken to have one mean free path λ, which isn't calculated. Correlations that make electrons heavier are left out."], "structure": {"cell": {"a": 7.067}, "sites": [["Li", "8c", 0.25, 0.25, 0.25], ["Ca", "4a", 0, 0, 0], ["In", "4b", 0.5, 0.5, 0.5]], "relaxed_in": "r²SCAN", "starting_structure": "a calculated one from the Materials Project"}, "values": {"plasma_frequency_eV": 4.22, "rms_fermi_velocity_1e5_m_per_s": 4.7, "resistivity_times_mean_free_path_1e-16_ohm_m2": 14.7}, "ground_state": {"method": "r²SCAN", "program": "dft", "energy_above_hull_meV_per_atom": 0, "magnetic_order": "none"}, "notes_on_the_results": {"notes": ["On their own k-mesh, these sums have 0.68 states per eV and atom at the Fermi level."]}, "run_times": {"this_property": ["r²SCAN single point with band energies, 3 runs (4 atoms, 8×8×8 k-mesh): from 4 s (bands at 320 k-points) to 5 s (bands at 84 k-points) on 4 vCPUs, summing to 14 s.", "BoltzTraP2, band interpolation and Boltzmann transport, 2 runs (4 atoms, 3 bands): 6 s (45 irreducible k-points) and 6 s (84 irreducible k-points) on 4 vCPUs (AMD EPYC).", "Together these used 1.7 vCPU-minutes."]}}